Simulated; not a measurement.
{"material": "amorphous SiO₂/largely crystalline HfO₂ with an oxide layer of 75% La and 25% Hg", "family": "dipole layers between amorphous silica and largely crystalline hafnia", "design": {"dopant": "La", "codopant": "Hg", "share": 25}, "added_cations_1e14_per_cm2": {"Hg": 1.81, "La": 5.44}, "method": "Learned potentials made this structure. NEP89 quenched the two films, and PET-MAD relaxed them, and then, with every mass set to 25 u, melted the middle of the stack at 5000 K, held it at 3200 K for 4.5 ps, cooled it to 1400 K in 9 ps and then to 100 K, and relaxed it. r²SCAN at 500 eV (PAW, Γ point, dipole correction) then relaxed it for up to 12 steps, towards 0.12 eV/Å. Atoms tagged 0 stayed where the potentials put them, and those tagged 2 moved as one body. The undoped stacks' and crystalline oxides' values were calculated beforehand in the DFT code, with the same PAW files. A threshold shift is the vacuum step of a blank, which is the same stack with a layer of HfO₂, less this stack's.", "check_against_measurements": "This method missed its check: for six elements, differences between mean shifts were 0.32 V off, where 0.25 was allowed and predicting no change gives 0.44. That supports a large change's direction, and not its size. The other quantities are unchecked. No measured shift was compared for Hg.", "limits": "There is no silicon channel, gate metal or fixed charge, and the layer was put at the interface by hand. The potentials have no explicit long-range electrostatics. PET-MAD's energies favour large dipoles more than r²SCAN's do, so it probably exaggerates differences between layers. The slab's free faces can set its gap. The melt's height is fixed by an assumed volume for each oxide, which the added thickness mostly repeats.", "note": "This is one small glass. Its step scatters from glass to glass by 0.6 to 1.2 V, depending on the layer, so only the mean of many is a prediction. A state's shares are as the DFT code divides it among the atoms, and another division would give other shares.", "zero_of_the_shifts": "The blank only adds HfO₂ to HfO₂, which should shift nothing, yet its vacuum step lies 0.26 ± 0.05 V from that of the stack with no layer, for an unknown cause. So the zero of these shifts is unsure by about that much, and those from the blank were mostly more negative than the measured ones.", "threshold_shift_of_all_cells_V": {"mean": -0.756, "standard_error": 0.068, "cells": 102, "mean_from_the_stack_with_no_layer": -0.483}, "r2SCAN": {"vacuum_step_hafnia_less_silica_eV": 0.006, "slab_gap_eV": 0.637, "highest_filled_state_shares": {"Si": 0.0, "O": 0.95, "Hf": 0.05, "La": 0.0, "Hg": 0.0}, "lowest_empty_state_shares": {"Si": 0.04, "O": 0.46, "Hf": 0.0, "La": 0.01, "Hg": 0.49}, "threshold_shift_V": -1.801, "largest_force_left_eV_per_angstrom": 0.546, "dopants": {"Hg": {"effective_coordination_number": 3.18, "oxygen_bond_angstrom": 2.239, "share_of_its_oxygens_on_Si": 0.57, "share_of_its_oxygens_on_Hf": 0.43}, "La": {"effective_coordination_number": 4.78, "oxygen_bond_angstrom": 2.402, "share_of_its_oxygens_on_Si": 0.38, "share_of_its_oxygens_on_Hf": 0.62}}, "Si_O_Si_bridges": 42, "oxygens_on_one_Si": 12, "O_O_bonds": 0}, "structure_from_the_learned_potentials": {"cell_angstrom": [10.5, 10.5, 29.0], "elements": "Si O O Si O O Si O O O O O O O O O O O Si Si O Si O O O O Si Si O O Si O O Si Si O Si O Si Si O O O O Si Si O O O O O O O Si Si O O O Si Si Si O O Si O O O Si O O O Si O O O O Hf O O O O Hf O O O O Hf O O O O O O Hf O Hf O O Hf O O O O Hf Hf Hf Hf Hf O Hf Hf Hf Hf O Hf Hf Hf O Hf O O O O Hf O Hf O O O O O O O O O O Hf O O Hf O Hf O O O O La O Hg O O O O La La O O O La Hg La O La", "tags": "0010011010001101100100001001101110110010011110000110110111001001011101011112112111121122221212222122122211212111212211221112211122121222112221121111111111111111111", "positions_angstrom": [[9.808, 4.388, 5.884], [6.827, 3.411, 7.678], [0.35, 7.421, 10.857], [0.954, 9.727, 6.331], [6.502, 7.398, 5.335], [5.0, 6.703, 9.626], [3.008, 4.517, 9.071], [2.878, 5.903, 8.24], [8.497, 7.52, 9.678], [0.759, 0.532, 5.346], [5.803, 4.938, 5.887], [9.678, 7.114, 7.339], [3.698, 10.181, 13.834], [2.874, 1.664, 12.244], [9.866, 4.404, 7.499], [3.262, 8.481, 9.103], [1.121, 1.562, 15.687], [4.779, 7.23, 7.172], [6.358, 0.833, 6.319], [9.152, 0.218, 12.645], [8.28, 4.0, 5.49], [10.03, 7.358, 5.776], [0.396, 3.266, 5.391], [7.738, 0.859, 7.218], [6.009, 4.441, 10.251], [0.888, 8.255, 5.65], [6.811, 3.658, 6.081], [0.798, 8.588, 11.874], [4.121, 9.968, 11.237], [4.859, 0.7, 7.036], [0.002, 4.117, 8.976], [8.712, 0.293, 14.176], [5.18, 6.308, 12.147], [3.263, 0.778, 7.47], [5.851, 3.362, 9.021], [3.414, 4.862, 10.619], [3.914, 7.117, 8.516], [10.159, 9.804, 7.353], [7.706, 1.44, 10.461], [6.037, 6.415, 6.531], [4.265, 3.652, 8.497], [8.7, 6.349, 12.049], [6.326, 1.913, 9.69], [1.596, 3.875, 8.785], [4.009, 0.57, 12.51], [0.844, 1.93, 6.196], [7.196, 6.24, 7.689], [6.655, 10.052, 5.338], [10.175, 5.834, 5.209], [1.643, 9.603, 10.892], [9.917, 5.358, 9.801], [2.39, 1.992, 6.759], [1.517, 7.896, 13.139], [3.007, 9.792, 10.049], [7.415, 8.677, 5.733], [0.68, 2.554, 18.192], [10.267, 2.884, 9.994], [3.124, 0.625, 9.09], [9.21, 0.554, 7.865], [8.287, 7.394, 8.108], [0.083, 2.358, 16.63], [6.299, 2.237, 5.475], [8.869, 8.301, 5.088], [9.467, 6.62, 10.698], [10.222, 1.77, 7.396], [10.457, 3.976, 12.53], [5.481, 1.208, 12.718], [4.905, 5.566, 10.783], [7.6, 8.695, 7.375], [8.8, 0.727, 9.422], [2.43, 9.941, 6.999], [9.787, 2.91, 11.556], [2.795, 2.326, 19.61], [2.421, 5.098, 14.647], [6.373, 5.194, 20.232], [6.294, 8.92, 23.9], [8.236, 3.963, 16.148], [0.927, 5.443, 18.089], [2.796, 8.922, 23.902], [4.472, 10.316, 18.301], [6.983, 7.934, 19.551], [0.19, 8.84, 17.918], [3.901, 2.436, 15.175], [4.541, 6.517, 21.898], [8.693, 9.8, 17.794], [9.959, 9.359, 12.37], [4.539, 2.519, 23.474], [9.792, 6.481, 23.859], [1.043, 9.241, 22.089], [2.793, 3.668, 23.912], [7.786, 5.028, 18.023], [6.29, 1.226, 23.845], [5.528, 2.718, 19.054], [2.793, 10.356, 22.369], [1.035, 1.271, 21.889], [6.295, 10.357, 22.372], [4.539, 1.266, 21.889], [6.182, 0.849, 15.856], [9.794, 10.361, 22.375], [9.794, 8.924, 23.907], [9.742, 5.262, 20.317], [4.544, 9.239, 22.083], [8.043, 1.27, 21.893], [4.544, 7.773, 23.479], [5.836, 2.213, 14.366], [8.057, 9.57, 19.674], [1.04, 2.519, 23.479], [5.738, 4.53, 18.313], [6.288, 3.668, 23.902], [0.855, 6.446, 19.777], [4.595, 1.187, 19.734], [7.916, 10.483, 15.939], [8.046, 7.773, 23.48], [6.127, 3.94, 16.38], [6.291, 5.108, 22.378], [2.792, 5.108, 22.385], [4.226, 4.573, 15.356], [7.297, 8.689, 15.46], [1.044, 7.775, 23.484], [9.791, 1.228, 23.85], [5.17, 3.978, 13.656], [1.79, 8.022, 18.992], [9.606, 7.722, 19.338], [9.793, 5.111, 22.386], [8.046, 6.519, 21.897], [1.211, 0.985, 19.658], [9.916, 10.428, 20.196], [6.339, 10.491, 20.244], [8.044, 3.993, 22.092], [8.047, 9.242, 22.087], [2.539, 5.234, 20.169], [2.793, 6.48, 23.855], [2.803, 10.39, 20.316], [2.789, 1.226, 23.84], [1.042, 3.994, 22.097], [6.296, 6.477, 23.85], [8.036, 6.184, 19.696], [3.604, 8.522, 15.995], [4.538, 3.99, 22.087], [8.041, 2.522, 23.479], [9.79, 3.67, 23.911], [2.208, 4.025, 18.576], [5.079, 6.524, 18.082], [1.039, 6.522, 21.901], [8.536, 5.656, 15.195], [8.165, 2.81, 11.267], [1.713, 2.84, 13.725], [10.165, 1.461, 12.275], [6.134, 7.608, 16.666], [5.224, 6.247, 14.928], [1.288, 10.485, 17.953], [3.746, 4.298, 17.427], [7.638, 3.162, 14.4], [4.222, 8.226, 19.356], [3.795, 7.814, 13.895], [0.244, 8.016, 16.222], [9.004, 1.892, 16.692], [7.824, 0.326, 11.667], [7.046, 5.395, 13.355], [6.334, 9.137, 10.104], [3.359, 0.197, 16.208], [10.371, 3.854, 15.963], [0.265, 6.266, 14.839]]}, "structure_after_r2SCAN": {"cell_angstrom": [10.5, 10.5, 29.0], "elements": "Si O O Si O O Si O O O O O O O O O O O Si Si O Si O O O O Si Si O O Si O O Si Si O Si O Si Si O O O O Si Si O O O O O O O Si Si O O O Si Si Si O O Si O O O Si O O O Si O O O O Hf O O O O Hf O O O O Hf O O O O O O Hf O Hf O O Hf O O O O Hf Hf Hf Hf Hf O Hf Hf Hf Hf O Hf Hf Hf O Hf O O O O Hf O Hf O O O O O O O O O O Hf O O Hf O Hf O O O O La O Hg O O O O La La O O O La Hg La O La", "tags": "0010011010001101100100001001101110110010011110000110110111001001011101011112112111121122221212222122122211212111212211221112211122121222112221121111111111111111111", "positions_angstrom": [[9.808, 4.388, 5.884], [6.827, 3.411, 7.678], [0.462, 7.233, 10.76], [0.954, 9.727, 6.331], [6.502, 7.398, 5.335], [5.063, 6.772, 9.595], [3.032, 4.549, 9.121], [2.878, 5.903, 8.24], [8.515, 7.653, 9.667], [0.759, 0.532, 5.346], [5.803, 4.938, 5.887], [9.678, 7.114, 7.339], [3.928, 9.77, 13.67], [3.076, 1.322, 12.155], [9.866, 4.404, 7.499], [3.242, 8.471, 9.015], [1.275, 1.158, 15.404], [4.779, 7.23, 7.172], [6.358, 0.833, 6.319], [9.271, -0.028, 12.5], [8.28, 4.0, 5.49], [10.03, 7.358, 5.776], [0.396, 3.266, 5.391], [7.738, 0.859, 7.218], [6.117, 4.425, 10.183], [0.888, 8.255, 5.65], [6.811, 3.658, 6.081], [0.955, 8.361, 11.815], [4.393, 9.778, 11.04], [4.859, 0.7, 7.036], [-0.069, 4.132, 9.002], [8.814, 0.069, 14.004], [5.574, 6.397, 12.019], [3.263, 0.778, 7.47], [5.855, 3.301, 8.999], [3.568, 4.946, 10.638], [3.914, 7.117, 8.516], [10.159, 9.804, 7.353], [7.62, 1.234, 10.439], [6.037, 6.415, 6.531], [4.265, 3.652, 8.497], [8.557, 6.572, 11.957], [6.287, 1.826, 9.668], [1.556, 3.968, 9.038], [4.235, 0.246, 12.41], [0.844, 1.93, 6.196], [7.196, 6.24, 7.689], [6.655, 10.052, 5.338], [10.175, 5.834, 5.209], [1.827, 9.436, 10.947], [9.658, 5.3, 9.813], [2.39, 1.992, 6.759], [1.614, 7.63, 13.065], [3.122, 9.737, 10.018], [7.415, 8.677, 5.733], [0.889, 2.149, 17.956], [10.086, 2.836, 9.898], [3.136, 0.607, 9.097], [9.21, 0.554, 7.865], [8.287, 7.394, 8.108], [0.288, 1.932, 16.429], [6.299, 2.237, 5.475], [8.869, 8.301, 5.088], [9.457, 6.665, 10.634], [10.222, 1.77, 7.396], [10.391, 3.782, 12.464], [5.71, 0.876, 12.626], [5.084, 5.601, 10.694], [7.6, 8.695, 7.375], [8.757, 0.626, 9.412], [2.43, 9.941, 6.999], [9.749, 2.712, 11.491], [3.013, 1.905, 19.36], [2.642, 4.805, 14.489], [6.562, 4.735, 19.987], [6.496, 8.431, 23.66], [8.44, 3.527, 16.02], [1.16, 5.044, 17.797], [2.998, 8.434, 23.662], [4.67, 9.998, 18.021], [7.184, 7.489, 19.315], [0.335, 8.519, 17.803], [4.039, 2.137, 14.966], [4.743, 6.028, 21.658], [8.789, 9.397, 17.596], [10.073, 9.123, 12.23], [4.741, 2.03, 23.234], [9.995, 5.992, 23.619], [1.245, 8.753, 21.849], [2.995, 3.179, 23.672], [8.001, 4.546, 17.82], [6.492, 0.738, 23.605], [5.756, 2.273, 18.789], [2.995, 9.868, 22.129], [1.237, 0.783, 21.649], [6.497, 9.869, 22.132], [4.741, 0.778, 21.648], [6.348, 0.477, 15.701], [9.996, 9.872, 22.135], [9.996, 8.436, 23.667], [9.951, 4.79, 20.059], [4.746, 8.751, 21.843], [8.245, 0.782, 21.653], [4.747, 7.284, 23.239], [6.041, 1.906, 14.28], [8.215, 9.131, 19.505], [1.242, 2.03, 23.239], [5.959, 4.101, 18.12], [6.49, 3.179, 23.662], [1.025, 6.006, 19.539], [4.809, 0.778, 19.532], [8.074, 10.114, 15.784], [8.248, 7.285, 23.239], [6.322, 3.5, 16.126], [6.493, 4.619, 22.138], [2.994, 4.62, 22.144], [4.423, 4.226, 15.208], [7.515, 8.353, 15.085], [1.246, 7.287, 23.244], [9.993, 0.74, 23.61], [5.373, 3.653, 13.448], [1.934, 7.611, 18.775], [9.788, 7.258, 19.122], [9.995, 4.622, 22.145], [8.248, 6.031, 21.657], [1.434, 0.571, 19.469], [10.155, 9.932, 19.914], [6.508, 10.044, 19.998], [8.246, 3.505, 21.852], [8.249, 8.753, 21.846], [2.718, 4.788, 19.921], [2.995, 5.992, 23.615], [3.012, 9.949, 20.056], [2.991, 0.737, 23.6], [1.244, 3.506, 21.857], [6.498, 5.989, 23.61], [8.235, 5.747, 19.506], [3.734, 8.159, 16.015], [4.74, 3.502, 21.847], [8.243, 2.033, 23.239], [9.992, 3.182, 23.671], [2.415, 3.613, 18.358], [5.402, 6.112, 17.728], [1.241, 6.033, 21.661], [8.72, 5.252, 15.092], [8.105, 2.494, 11.362], [1.875, 2.566, 13.567], [10.222, 1.217, 12.04], [6.551, 7.196, 16.414], [5.425, 5.886, 14.728], [1.5, 10.115, 17.725], [3.965, 3.925, 17.238], [7.857, 2.796, 14.224], [4.323, 7.858, 18.859], [3.846, 7.435, 13.958], [0.349, 7.71, 16.099], [9.206, 1.48, 16.492], [7.847, -0.09, 11.522], [7.262, 4.98, 13.303], [6.874, 8.303, 11.651], [3.49, -0.096, 16.063], [10.586, 3.426, 15.746], [0.469, 5.849, 14.956]]}, "run_times": ["melt and quench of 2 cells with the learned potential PET-MAD, 64 runs (163 atoms): 2,840 to 6,545 s each on 4 vCPUs (AMD EPYC, Intel Xeon).", "r²SCAN relaxation, 112 runs (163 atoms): 130 to 1,193 s each on 16 vCPUs (AMD EPYC, Intel Xeon).", "HSE06 single point, 4 runs (163 atoms): 837 to 1,008 s each on 16 vCPUs (Intel Xeon)."]}